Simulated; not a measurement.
{"formula": "Mg2MnRh9", "space_group": "P4/mmm", "property": "orbital make-up of the electronic states", "method": {"name": "r²SCAN, with Löwdin's projections of the states", "program": "our DFT code", "known_error": "In our tests on 61 crystals, our DFT code and VASP agreed within 0.05 eV on a centre and 1 point on a share nine times in ten, but another choice of orbitals often changes a share by 10 to 60% of itself, and typically moves a centre by 0.1 eV, or by 0.3 for an early metal's d and 0.7 for a metal's p."}, "notes": ["Our DFT code projects the states on free atoms' orbitals, made orthogonal by Löwdin's method, and our own script averages over energy, so counts and shares are approximate.", "A shell's centre is the mean energy of the middle 80% of its filled states, over all its element's atoms, and its marks are the means around their 10% and 90% points. Its count includes its share of the bonds, so a formally empty shell has one too.", "Energies are from the Fermi level, and states are counted down to −12 eV. A shell may have gaps between its marks, so its centre is a mean and needn't be a level. Weight in a distant band can pull a mark far out, and the centre too.", "Densities of states are of both spins, and are converged to about 5%, except beside narrow peaks and in dips. Those at the Fermi level are averaged over about 0.1 eV, so beside a steep edge they take in its tail.", "The rest of the states lies in shells that aren't named, such as most elements' outer s, or in no orbital, as between the atoms. Most metals' empty p shells aren't projected on, so their neighbours' counts and shares take in part of that weight.", "The remaining notes are on the crystal's structure and ground state.", "r²SCAN can give a metal moments that are too large, or that the real one lacks, and can choose the wrong order."], "caution": "The crystal's structure or ground state is in some doubt; see the notes after the results.", "values": {"filled_shells": {"Mn 3d": {"electrons_per_atom": 5.5, "centre_eV": -2.88, "lower_mark_eV": -4.9, "upper_mark_eV": -0.8}, "Rh 4d": {"electrons_per_atom": 8.4, "centre_eV": -2.57, "lower_mark_eV": -4.7, "upper_mark_eV": -0.5}}, "states_at_the_fermi_level_per_eV_per_atom": 0.99, "mean_states_per_eV_per_atom_in_ranges_from_the_fermi_level": {"−1.5 to 0 eV": 1.46, "−0.3 to 0 eV": 1.17, "0 to 0.3 eV": 0.88, "0 to 1.5 eV": 0.75}, "shares_at_the_fermi_level_percent": {"Rh 4d": 85, "Mn 3d": 5, "the rest": 10}, "states_at_the_fermi_level_per_eV_per_atom_of_its_element": {"Mn 3d": 0.59, "Rh 4d": 1.12}}, "structure": {"cell": {"a": 3.821, "c": 11.548}, "sites": [["Mg", "2g", 0, 0, 0.3326], ["Mn", "1a", 0, 0, 0], ["Rh", "1c", 0.5, 0.5, 0], ["Rh", "2e", 0, 0.5, 0.5], ["Rh", "2h", 0.5, 0.5, 0.3308], ["Rh", "4i", 0, 0.5, 0.163]], "relaxed_in": "r²SCAN", "starting_structure": "a calculated one from the Alexandria database"}, "ground_state": {"method": "r²SCAN", "program": "our DFT code", "energy_above_hull_meV_per_atom": 53, "magnetic_order": "ferromagnetic", "kind_of_order_is_decided_in_this_method": false}, "notes_on_the_results": {"notes": ["Within 1.5 eV of the Fermi level the density of states, per eV and atom and averaged over about 0.1 eV, is highest (1.92) at −0.75 eV. Within 1.5 eV of the Fermi level it is lowest (0.32) at the upper end of that range.", "The remaining notes are on the crystal's structure and ground state.", "The magnetic order is undecided, since the lowest states are too close to rank with confidence."]}, "run_times": {"this_property": ["Our DFT code, r²SCAN single point with density of states (12 atoms, 243 k-points, 1,734-point k-mesh for the density of states, spin-polarised): 61 s on 16 vCPUs (Intel Xeon)."]}}